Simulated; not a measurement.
{"film": "amorphous In–Ga–Zn oxide (In:Ga:Zn = 3:1:2)", "defect": "one H in an oxygen vacancy", "method": "Plane-wave PAW DFT in VASP 6.6.1, with the potentials In_d, Ga_d_GW, Zn, O and H, at 450 eV, in a periodic amorphous cell of about 72 metal atoms, made self-consistent at the one k-point (¼, ¼, ¼). Each run begins with a rough one in PBEsol, which in a charged cell gives a BRMIX warning, as it starts from neutral atoms. Every run is a single point at a structure that r²SCAN relaxed in our DFT code, in a cell that a learned potential had quenched. A defect's structure is a minimum from a search about one site. It needn't be the lowest there, nor its charge the stable one. The cell has one defect for about 100 O, and a uniform background cancels any charge. Its O are matched to the perfect film's by the least movement, which also names any vacant site, and a distance from the defect is from the nearest of that site and its H. r²SCAN and LAK are meta-GGAs, and HSE06 is a screened hybrid. A shift is a core electron's binding energy, as XPS sees it, less its element's mean in the perfect cell. An initial-state shift has no hole, and is that of the depth of r²SCAN's 1s level, for the metals too. A shift with the hole comes from the cost in total energy of taking an electron from one atom's O 1s, In 3d, Ga 2p or Zn 2p shell and out of the cell, while the valence electrons relax, without spin, and the atoms and the other core electrons are held. That cost less the 1s level's depth is set against its mean over eight O, or two atoms of that metal, drawn at random from the perfect cell, and the difference is added to the initial-state shift. A defect's cell is aligned with the perfect one on the levels of the half of the atoms that lie furthest from the defect. The atoms described are any hydroxyl's O, the nearest metal to any H on metal and, where electrons are trapped, the nearby metal or pair of metals whose spheres gain most s electrons in r²SCAN. Beside an H, those must also match the metals that hold the electrons in our DFT code. If that leaves no O or no metal, the most changed one is added, which is that within 4 Å whose 1s level the defect moves most, up or down. In, Ga and Zn count as bonded to O within 2.65, 2.35 and 2.5 Å, and to H within 2.45, 2.2 and 2.25, and H to O within 1.3.", "film's_making": "The film is modelled by 7 cubic, periodic and stoichiometric cells of 168 atoms, with no surface and no hydrogen of their own. A learned potential cooled each from a melt, at 10 K/ps from 1,900 to 700 K, at no pressure. 1 more of this film's cells was dropped for beginning to crystallise. r²SCAN relaxed the cells to zero pressure, though a cube keeps a shear stress of about 1 GPa, and aged them: it put a vacancy (neutral, and +2) or a proton at each O, or a hydride beside each metal atom, relaxed, undid that and relaxed again, and kept any form that was over 0.04 eV lower with no O–O or metal–metal bond. A wider search can still find lower ones. A sputtered or ALD film isn't made so, and its structure may differ.", "known_errors": "An initial-state shift can have the wrong sign beside a defect: in our first 450 or so defects, r²SCAN's hole added 0.4 to 1.0 eV at a hydroxyl, and took 0.3 to 1.0 eV from a metal with trapped electrons, 0.2 ± 0.1 from a hydride's metal and 0.1 ± 0.2 from an O beside a vacancy. Beside a charged defect that was alone, with no free carriers, the shifts would be roughly 0.2 eV higher for each positive charge and lower for each negative one, which can be 100% of them, and that isn't added. The few drawn atoms leave the zero of the shifts with a hole unsure by about 0.04 eV, or 8% of a shift of 0.5 eV. In five defects' cells, a cutoff of 600 eV or four k-points moved r²SCAN's shifts by at most 0.01 eV, or 2% of their mean size. Between gases, such shifts were within about 5% of those of PySCF with all electrons, though each metal had only two or three gases. No larger cell was tried, and no second code has repeated a film.", "lab_check": "Against hydroxyls' measured O 1s shifts in eight crystalline hydroxides and oxyhydroxides, r²SCAN's were 14% (0.16 eV) off on average, mostly too small, which passes our bar of 25%. LAK's and HSE06's were 12% off. In amorphous InGaZnO₄, ZnGa₂O₄ and ZnAl₂O₄, seven separations of O 1s from a metal's line, less the same in that metal's own oxide, were 92% (0.23 eV) off in r²SCAN, which misses that bar, though the sources themselves scatter by 0.1 to 0.3 eV. The shifts of metal–metal bonds in GaSe and InSe had the right sign and were 33% too small, but are too few for a test. No shift at a vacancy or a hydride was checked.", "series": "XPS shifts: single H atoms in oxygen vacancies in amorphous In–Ga–Zn oxide (In:Ga:Zn = 3:1:2)", "cell": {"name": "cell 2, site 145", "atoms_with_no_defect": "In36 Ga12 Zn24 O96", "side_Å": 12.87, "film's_density_g/cm³": 6.19}, "charge": "+1", "hydrogen_is": "H on metal", "metals_about_the_vacant_site_in_the_perfect_film": "In2Ga", "atoms_within_4_Å_of_the_defect_or_described_below,_by_their_numbers_in_this_cell,_xyz_in_Å": "the vacant site: 0.08 0.43 -0.27; H 167: 0.00 0.00 0.00; In 9: -0.44 -1.30 -1.13; O 133: 0.53 2.34 0.75; In 2: 1.38 0.63 1.71; Ga 46: -0.27 2.74 -0.95; O 158: -0.57 -2.89 0.40; O 141: 3.07 0.29 0.24; O 73: -1.94 2.73 0.17; O 81: 1.44 -1.94 -1.97; O 99: -0.46 1.11 2.90; O 149: 1.53 2.86 -1.67; O 127: 1.61 -1.33 2.38; Ga 45: -1.09 2.53 1.81; O 93: -0.36 -0.17 -3.36; O 101: -1.34 2.43 -2.43; O 146: -2.28 -1.22 -2.02; Zn 57: 3.18 1.83 -1.10; Zn 68: 1.55 -0.25 -3.56; In 13: 3.29 -1.17 -1.38; Zn 51: -1.46 -0.49 3.46; O 134: 3.07 0.52 -2.60; Ga 43: -0.55 1.58 -3.83; In 8: 0.29 -3.10 2.38", "atoms": [{"line": "O 1s of atom 146", "is": "the most changed O within 4 Å", "neighbours_(and_how_many_O_each_metal_has)": "Zn at 1.85 Å (4 O), In at 2.05 Å (4 O), In at 2.14 Å (6 O)", "from_the_defect_Å": 3.28, "in_the_perfect_film": "Zn at 1.88 Å (4 O), In at 2.13 Å (5 O), In at 2.21 Å (6 O), Zn at 2.22 Å (4 O)", "moved_from_there_Å": 0.31, "initial-state_shift_in_r²SCAN_eV": -0.46, "of_which_the_change_from_the_perfect_film_eV": -0.45, "shift_with_the_hole_eV": {"r²SCAN": -0.47, "LAK": -0.46, "HSE06": -0.47}}, {"line": "In 3d of atom 9", "is": "the nearest metal to an H on metal", "neighbours": "O at 2.05, 2.15, 2.21 and 2.50 Å; H at 1.78 Å; nearest metal Zn at 3.31 Å", "from_the_defect_Å": 1.78, "in_the_perfect_film": "O at 2.04, 2.13, 2.17, 2.19 and 2.33 Å; nearest metal Zn at 3.21 Å", "moved_from_there_Å": 0.23, "initial-state_shift_in_r²SCAN_eV": 0.3, "of_which_the_change_from_the_perfect_film_eV": 0.16, "shift_with_the_hole_eV": {"r²SCAN": 0.15, "LAK": 0.13, "HSE06": 0.16}}], "other_atoms_within_4_Å": {"columns": "the atom (and its neighbours), its distance from the defect in Å, its initial-state shift in r²SCAN, and the change in that from the perfect film, in eV", "rows": ["O 133 (InGa2, was InGa3) 2.21 -0.06 0.27", "In 2 (5 O and 1 H, was 6 O) 2.29 0.37 0.27", "Ga 46 (5 O) 2.43 0.17 0.31", "O 158 (In2Ga) 2.97 0.07 -0.01", "O 141 (In3Zn) 3.03 0.37 0.09", "O 73 (Ga2Zn2) 3.09 0.43 0.01", "O 81 (In3Zn) 3.11 0.15 0.06", "O 99 (In2GaZn) 3.14 0.65 0.14", "O 149 (InGa2Zn) 3.16 0.04 0.30", "O 127 (In3) 3.17 -0.32 0.14", "Ga 45 (5 O) 3.18 0.41 0.09", "O 93 (In2GaZn) 3.18 -0.37 -0.09", "O 101 (Ga2Zn) 3.28 0.35 0.24", "Zn 57 (5 O) 3.50 -0.06 0.05", "Zn 68 (5 O) 3.67 0.03 0.00", "In 13 (5 O) 3.76 0.25 0.07", "Zn 51 (4 O) 3.79 0.11 0.01", "O 134 (InZn3) 3.79 0.12 0.14", "Ga 43 (4 O) 3.80 -0.18 0.00", "In 8 (5 O) 3.91 0.41 -0.05"]}, "initial-state_shifts_in_r²SCAN_of_the_cell's_95_O": {"mean_change_from_the_perfect_film_of_the_12_within_4_Å_eV": 0.07, "greatest_eV": {"here": 1.03, "at_the_same_sites_in_the_perfect_film": 1.02}, "number_over_+0.8_eV": {"here": 1, "at_the_same_sites_in_the_perfect_film": 1}}, "rough_addition_to_the_shifts_beside_the_defect_if_it_were_alone,_with_no_background_or_free_carriers,_as_a_point_charge_in_the_film's_calculated_static_permittivity_eV": 0.19, "mean_seconds_for_one_hole_on_16_vCPUs,_with_the_last_two_starting_from_r²SCAN's_orbitals": {"the start in PBEsol": 240, "r²SCAN": 444, "LAK": 528, "HSE06": 2780}, "run_times": ["r²SCAN ground state, with core levels and field gradients, in VASP, 2 runs (168 atoms): 549 to 660 s each on 16 vCPUs (AMD EPYC).", "single points with a core hole in r²SCAN, then LAK, then HSE06, in VASP, 2 runs (168 atoms): 3,276 to 4,714 s each on 16 vCPUs (AMD EPYC, Intel Xeon).", "LAK ground state, with core levels and field gradients, in VASP (168 atoms): 659 s on 16 vCPUs (Intel Xeon).", "HSE06 ground state, with core levels and field gradients, in VASP (168 atoms): 3,500 s on 16 vCPUs (Intel Xeon)."]}